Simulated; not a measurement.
{"series": "A metal's adatom takes a ligand from the terrace and desorbs (the metal and its face: Ti on Ti(0001); the atoms of that element that it already has: 1; its other ligands, which are O atoms: 0; the atoms of that element on the cell's terrace: 1)", "what_changes": "the element that it takes", "about": "These values are gathered from the members' own records, and the series may have further members that aren't given here. A pair of members is compared in the methods that have both. The methods disagree on it if two put it in opposite orders, each by more than any stated margin, and it's otherwise too close to tell if one is within that margin. Signs are counted likewise. A percentage is null where the mean size is within the margin. Agreement between methods doesn't show that they're right.", "quantities": [{"quantity": "the barrier to the ligand's uptake, from the lowest earlier minimum, in eV", "methods_and_checks": ["Plane-wave PAW DFT on slabs in the DFT code, with no zero-point terms. A learned potential proposed the structures, r²SCAN+rVV10 converged them, and any other method is a single point on those. This sort of step hasn't been checked against measurements. In a related check of 14 measured bonds of H, O, Cl and I atoms to metals, r²SCAN+rVV10 overbound by a mean 12% (28% in the four with a halogen), where RPBE erred by 5%. The methods' agreement is therefore also counted without them. Each member's path starts from just one arrangement. So a difference of several tenths of an eV, or as much as a barrier itself, may only reflect the side from which the ligand comes, or a missed path."], "members": [{"member": "F", "note": "Its own record lists a doubt.", "r²SCAN+rVV10": 0.52, "rev-vdW-DF2": 0.47, "RPBE": 0.3}, {"member": "Cl", "note": "Its own record lists a doubt. The barrier's saddle is that of the approach across the terrace, with the new bond's atoms still 3.9 Å apart.", "r²SCAN+rVV10": 0.23, "rev-vdW-DF2": 0.14, "RPBE": 0.19}, {"member": "Br", "note": "Another ligand's bond also changes on the way, so the path isn't that of this uptake alone."}, {"member": "I", "note": "Its own record lists a doubt. One of its adsorbed product's ligands still sits in a hollow of the terrace. The barrier's saddle is that of the approach across the terrace, with the new bond's atoms still 3.9 Å apart.", "r²SCAN+rVV10": 0.1, "rev-vdW-DF2": 0.07, "RPBE": 0.09}], "agreement": {"margin": 0.03, "rev-vdW-DF2 against r²SCAN+rVV10": {"on_each_member's_sign": {"agree": 3, "disagree": 0}, "on_each_pair's_order": {"agree": 3, "disagree": 0}, "mean_difference": -0.0567, "mean_absolute_difference_as_percent_of_the_mean_size": 20.0, "mean_absolute_difference_in_changes_between_members_as_percent_of_their_mean_size": 14.3}, "RPBE against r²SCAN+rVV10": {"on_each_member's_sign": {"agree": 3, "disagree": 0}, "on_each_pair's_order": {"agree": 3, "disagree": 0}, "mean_difference": -0.09, "mean_absolute_difference_as_percent_of_the_mean_size": 31.8, "mean_absolute_difference_in_changes_between_members_as_percent_of_their_mean_size": 50.0}}}, {"quantity": "the reaction energy of the ligand's uptake, to the lowest adsorbed product found, in eV", "methods_and_checks": ["Plane-wave PAW DFT on slabs in the DFT code, with no zero-point terms. A learned potential proposed the structures, r²SCAN+rVV10 converged them, and any other method is a single point on those. This sort of step hasn't been checked against measurements. In a related check of 14 measured bonds of H, O, Cl and I atoms to metals, r²SCAN+rVV10 overbound by a mean 12% (28% in the four with a halogen), where RPBE erred by 5%. The methods' agreement is therefore also counted without them."], "members": [{"member": "F", "note": "Its own record lists a doubt.", "r²SCAN+rVV10": 0.2, "rev-vdW-DF2": 0.18, "RPBE": 0.03}, {"member": "Cl", "note": "Its own record lists a doubt.", "r²SCAN+rVV10": 0.07, "rev-vdW-DF2": -0.04, "RPBE": -0.08}, {"member": "Br", "note": "Its own record lists a doubt.", "r²SCAN+rVV10": 0.07, "rev-vdW-DF2": -0.02, "RPBE": -0.05}, {"member": "I", "note": "Its own record lists a doubt. One of its adsorbed product's ligands still sits in a hollow of the terrace.", "r²SCAN+rVV10": 0.03, "rev-vdW-DF2": -0.01, "RPBE": -0.01}], "agreement": {"margin": 0.03, "rev-vdW-DF2 against r²SCAN+rVV10": {"on_each_member's_sign": {"agree": 1, "disagree": 1, "too_close_to_tell": 2}, "on_each_pair's_order": {"agree": 3, "disagree": 0, "too_close_to_tell": 3}, "mean_difference": -0.065, "mean_absolute_difference_as_percent_of_the_mean_size": 70.3, "mean_absolute_difference_in_changes_between_members_as_percent_of_their_mean_size": 62.7}, "RPBE against r²SCAN+rVV10": {"on_each_member's_sign": {"agree": 0, "disagree": 2, "too_close_to_tell": 2}, "on_each_pair's_order": {"agree": 3, "disagree": 2, "too_close_to_tell": 1}, "mean_difference": -0.12, "mean_absolute_difference_as_percent_of_the_mean_size": 129.7, "mean_absolute_difference_in_changes_between_members_as_percent_of_their_mean_size": 82.4}}}, {"quantity": "the desorption energy of the lowest adsorbed product found, in eV", "methods_and_checks": ["Plane-wave PAW DFT on slabs in the DFT code, with no zero-point terms. A learned potential proposed the structures, r²SCAN+rVV10 converged them, and any other method is a single point on those. This sort of step hasn't been checked against measurements. In a related check of 14 measured bonds of H, O, Cl and I atoms to metals, r²SCAN+rVV10 overbound by a mean 12% (28% in the four with a halogen), where RPBE erred by 5%. The methods' agreement is therefore also counted without them."], "members": [{"member": "F", "note": "Its own record lists a doubt.", "r²SCAN+rVV10": 4.07, "rev-vdW-DF2": 4.3, "RPBE": 3.24}, {"member": "Cl", "note": "Its own record lists a doubt.", "r²SCAN+rVV10": 4.61, "rev-vdW-DF2": 4.95, "RPBE": 3.66}, {"member": "Br", "note": "Its own record lists a doubt.", "r²SCAN+rVV10": 4.71, "rev-vdW-DF2": 5.06, "RPBE": 3.76}, {"member": "I", "note": "Its own record lists a doubt. One of its adsorbed product's ligands still sits in a hollow of the terrace.", "r²SCAN+rVV10": 5.06, "rev-vdW-DF2": 5.44, "RPBE": 4.01}], "agreement": {"margin": 0.03, "all methods but RPBE": {"on_each_member's_sign": {"agree": 4, "disagree": 0}, "on_each_pair's_order": {"agree": 6, "disagree": 0}}, "all methods": {"on_each_member's_sign": {"agree": 4, "disagree": 0}, "on_each_pair's_order": {"agree": 6, "disagree": 0}}, "rev-vdW-DF2 against r²SCAN+rVV10": {"on_each_member's_sign": {"agree": 4, "disagree": 0}, "on_each_pair's_order": {"agree": 6, "disagree": 0}, "mean_difference": 0.325, "mean_absolute_difference_as_percent_of_the_mean_size": 7.0, "mean_absolute_difference_in_changes_between_members_as_percent_of_their_mean_size": 15.0}, "RPBE against r²SCAN+rVV10": {"on_each_member's_sign": {"agree": 4, "disagree": 0}, "on_each_pair's_order": {"agree": 6, "disagree": 0}, "mean_difference": -0.945, "mean_absolute_difference_as_percent_of_the_mean_size": 20.5, "mean_absolute_difference_in_changes_between_members_as_percent_of_their_mean_size": 21.5}}}, {"quantity": "the reaction energy, to the product in the gas, in eV", "methods_and_checks": ["Plane-wave PAW DFT on slabs in the DFT code, with no zero-point terms. A learned potential proposed the structures, r²SCAN+rVV10 converged them, and any other method is a single point on those. This sort of step hasn't been checked against measurements. In a related check of 14 measured bonds of H, O, Cl and I atoms to metals, r²SCAN+rVV10 overbound by a mean 12% (28% in the four with a halogen), where RPBE erred by 5%. The methods' agreement is therefore also counted without them."], "members": [{"member": "F", "note": "Its own record lists a doubt.", "r²SCAN+rVV10": 4.27, "rev-vdW-DF2": 4.48, "RPBE": 3.27}, {"member": "Cl", "note": "Its own record lists a doubt.", "r²SCAN+rVV10": 4.69, "rev-vdW-DF2": 4.91, "RPBE": 3.58}, {"member": "Br", "note": "Its own record lists a doubt.", "r²SCAN+rVV10": 4.78, "rev-vdW-DF2": 5.04, "RPBE": 3.7}, {"member": "I", "note": "Its own record lists a doubt. One of its adsorbed product's ligands still sits in a hollow of the terrace.", "r²SCAN+rVV10": 5.09, "rev-vdW-DF2": 5.42, "RPBE": 4.0}], "agreement": {"margin": 0.03, "all methods but RPBE": {"on_each_member's_sign": {"agree": 4, "disagree": 0}, "on_each_pair's_order": {"agree": 6, "disagree": 0}}, "all methods": {"on_each_member's_sign": {"agree": 4, "disagree": 0}, "on_each_pair's_order": {"agree": 6, "disagree": 0}}, "rev-vdW-DF2 against r²SCAN+rVV10": {"on_each_member's_sign": {"agree": 4, "disagree": 0}, "on_each_pair's_order": {"agree": 6, "disagree": 0}, "mean_difference": 0.255, "mean_absolute_difference_as_percent_of_the_mean_size": 5.4, "mean_absolute_difference_in_changes_between_members_as_percent_of_their_mean_size": 15.7}, "RPBE against r²SCAN+rVV10": {"on_each_member's_sign": {"agree": 4, "disagree": 0}, "on_each_pair's_order": {"agree": 6, "disagree": 0}, "mean_difference": -1.07, "mean_absolute_difference_as_percent_of_the_mean_size": 22.7, "mean_absolute_difference_in_changes_between_members_as_percent_of_their_mean_size": 13.3}}}]}